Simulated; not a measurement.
{"material": "amorphous Ga₀.₇Tb₀.₃O₁.₅ on 4H-SiC", "family": "amorphous insulators on GaN and silicon carbide", "design": {"channel": "4H-SiC", "host": "Ga", "guest": "Tb", "share": 0.3, "nitrogen": 0}, "what": "one periodic stack of amorphous Ga₀.₇Tb₀.₃O₁.₅ and 4H-SiC(0001), with two interfaces", "formula": "Ga28Tb12C120H24O72Si120", "method": "Quenched from the melt with the learned potential PET-MAD, and partly relaxed in r²SCAN (our DFT code) with the channel's inner planes held. The barriers use this stack's line-up, HSE06 edges for the channel, and dielectric-dependent PBE0 edges for the vibrating glass. The channel is two mirrored halves, whose backs are capped with hydrogen and face each other across a gap.", "check_against_measurements": {"summary": "Barriers for holes were compared with 18 photoemission values from three groups, mostly of simple oxides on GaN. A change of insulator within one group's values was 0.63 eV off, against 1.03 eV for predicting no change, but among the metal oxides alone it was hardly better than predicting no change. Barriers for electrons failed the same check (1.6 eV off, no better than no change), and oxynitrides, the interface's own dipole and the other properties are unchecked.", "properties": {"barrier for holes": {"bar": "missed, with an error in a change of 0.63 eV, where 0.5 was allowed and predicting no change gives 1.03", "least_change_taken_as_resolved": "0.65 eV"}}, "failed": {"barrier for electrons": "an error in a change of 1.63 eV, against a bar of 0.50 and 1.60 for predicting no change"}}, "known_limit": "Against 12 measured cases on GaN and SiC, ten of this method's conduction edges were within about 0.8 eV, as often high as low. MgO's was about 3 eV too low, and that of an oxide of Al and Ti 1.5 eV too high. So a change in the barrier for electrons between insulators was no better than predicting none. Where our DFT code holds a lanthanide's 4f shell in the core, it uses pslibrary's PAW files with an added f projector. That projector was set by agreement with VASP, so a repeat in VASP isn't wholly independent.", "caveats": ["The learned potential treated Tb as Y. DFT has Tb with its 4f shell in the core, so the edges leave out any 4f levels.", "By our own rule, a cell is partly crystallised if its cations' strongest Bragg peak is over half a perfect crystal's. Glassy ones have 0.15 to 0.4 of it, and some lie between.", "The hybrid's gaps of these glasses can miss those of real films by about 2 eV either way. Silica's is 9.9 eV against a measured 8.9 (Afanas'ev and Stesmans, 2000), and MgO's barriers on GaN are 2.3 eV for holes and 0.1 for electrons, against a measured 1.2 and 2.8 (Supardan and colleagues, 2019)."], "quench_ps": 13.8, "partly_crystallised": false, "strongest_bragg_peak_of_the_cations": 0.245, "barriers_ev": {"electrons": -0.393, "holes": 2.357}, "r2scan_gap_at_one_k_point_ev": 2.154, "largest_force_left_ev_angstrom": 0.102, "structure_from_learned_potential": {"lattice_angstrom": [[9.228, 5.328, 0.0], [-9.228, 5.328, 0.0], [0.0, 0.0, 45.254]], "sites_fractional": [["Si", 0.001, 0.4994, 0.6045], ["Si", 0.1636, 0.8305, 0.6068], ["Si", 0.0003, 0.0017, 0.6054], ["Si", 0.1653, 0.3308, 0.6048], ["Si", 0.3328, 0.6652, 0.6056], ["Si", 0.3326, 0.1707, 0.6044], ["Si", 0.5006, 0.4989, 0.6051], ["Si", 0.6647, 0.8331, 0.6053], ["Si", 0.4984, 0.0003, 0.6064], ["Si", 0.6701, 0.3342, 0.6065], ["Si", 0.833, 0.6681, 0.605], ["Si", 0.832, 0.1653, 0.6061], ["C", 0.1671, 0.6674, 0.5918], ["C", 0.3308, 0.9989, 0.5926], ["C", 0.164, 0.1658, 0.5908], ["C", 0.3326, 0.4978, 0.5915], ["C", 0.499, 0.8339, 0.5921], ["C", 0.5037, 0.3347, 0.5916], ["C", 0.6658, 0.6669, 0.5916], ["C", 0.8327, 0.9998, 0.5918], ["C", 0.6664, 0.166, 0.5924], ["C", 0.8344, 0.5015, 0.5916], ["C", 0.0002, 0.8347, 0.5921], ["C", 0.9986, 0.3313, 0.5917], ["Si", 0.1668, 0.6671, 0.55], ["Si", 0.3327, 0.9993, 0.5504], ["Si", 0.1658, 0.1663, 0.5495], ["Si", 0.3331, 0.4995, 0.5498], ["Si", 0.4998, 0.8336, 0.5502], ["Si", 0.5011, 0.3337, 0.55], ["Si", 0.6663, 0.6667, 0.5499], ["Si", 0.8332, 0.0001, 0.55], ["Si", 0.6665, 0.1665, 0.5503], ["Si", 0.8333, 0.5003, 0.55], ["Si", 0.0003, 0.8337, 0.5501], ["Si", 0.9996, 0.3327, 0.5499], ["C", 0.1667, 0.5, 0.5361], ["C", 0.3333, 0.8333, 0.5361], ["C", 0.1667, 1.0, 0.5361], ["C", 0.3333, 0.3333, 0.5361], ["C", 0.5, 0.6667, 0.5361], ["C", 0.5, 0.1667, 0.5361], ["C", 0.6667, 0.5, 0.5361], ["C", 0.8333, 0.8333, 0.5361], ["C", 0.6667, 1.0, 0.5361], ["C", 0.8333, 0.3333, 0.5361], ["C", 0.0, 0.6667, 0.5361], ["C", 0.0, 0.1667, 0.5361], ["Si", 0.1667, 0.5, 0.4943], ["Si", 0.3333, 0.8333, 0.4943], ["Si", 0.1667, 1.0, 0.4943], ["Si", 0.3333, 0.3333, 0.4943], ["Si", 0.5, 0.6667, 0.4943], ["Si", 0.5, 0.1667, 0.4943], ["Si", 0.6667, 0.5, 0.4943], ["Si", 0.8333, 0.8333, 0.4943], ["Si", 0.6667, 1.0, 0.4943], ["Si", 0.8333, 0.3333, 0.4943], ["Si", 0.0, 0.6667, 0.4943], ["Si", 0.0, 0.1667, 0.4943], ["C", 0.1667, 0.6667, 0.4804], ["C", 0.3333, 0.0, 0.4804], ["C", 0.1667, 0.1667, 0.4804], ["C", 0.3333, 0.5, 0.4804], ["C", 0.5, 0.8333, 0.4804], ["C", 0.5, 0.3333, 0.4804], ["C", 0.6667, 0.6667, 0.4804], ["C", 0.8333, 0.0, 0.4804], ["C", 0.6667, 0.1667, 0.4804], ["C", 0.8333, 0.5, 0.4804], ["C", 0.0, 0.8333, 0.4804], ["C", 0.0, 0.3333, 0.4804], ["Si", 0.1667, 0.6667, 0.4386], ["Si", 0.3333, 0.0, 0.4386], ["Si", 0.1667, 0.1667, 0.4386], ["Si", 0.3333, 0.5, 0.4386], ["Si", 0.5, 0.8333, 0.4386], ["Si", 0.5, 0.3333, 0.4386], ["Si", 0.6667, 0.6667, 0.4386], ["Si", 0.8333, 0.0, 0.4386], ["Si", 0.6667, 0.1667, 0.4386], ["Si", 0.8333, 0.5, 0.4386], ["Si", 0.0, 0.8333, 0.4386], ["Si", 0.0, 0.3333, 0.4386], ["C", 1.0, 0.5, 0.4249], ["C", 0.1667, 0.8333, 0.4249], ["C", 0.0, 0.0, 0.4249], ["C", 0.1667, 0.3333, 0.4249], ["C", 0.3333, 0.6667, 0.4249], ["C", 0.3333, 0.1667, 0.4249], ["C", 0.5, 0.5, 0.4249], ["C", 0.6667, 0.8333, 0.4249], ["C", 0.5, 1.0, 0.4249], ["C", 0.6667, 0.3333, 0.4249], ["C", 0.8333, 0.6667, 0.4249], ["C", 0.8333, 0.1667, 0.4249], ["Si", 1.0, 0.5, 0.383], ["Si", 0.1667, 0.8333, 0.383], ["Si", 0.0, 0.0, 0.383], ["Si", 0.1667, 0.3333, 0.383], ["Si", 0.3333, 0.6667, 0.383], ["Si", 0.3333, 0.1667, 0.383], ["Si", 0.5, 0.5, 0.383], ["Si", 0.6667, 0.8333, 0.383], ["Si", 0.5, 1.0, 0.383], ["Si", 0.6667, 0.3333, 0.383], ["Si", 0.8333, 0.6667, 0.383], ["Si", 0.8333, 0.1667, 0.383], ["C", 0.1667, 0.6667, 0.3691], ["C", 0.3333, 0.0, 0.3691], ["C", 0.1667, 0.1667, 0.3691], ["C", 0.3333, 0.5, 0.3691], ["C", 0.5, 0.8333, 0.3691], ["C", 0.5, 0.3333, 0.3691], ["C", 0.6667, 0.6667, 0.3691], ["C", 0.8333, 0.0, 0.3691], ["C", 0.6667, 0.1667, 0.3691], ["C", 0.8333, 0.5, 0.3691], ["C", 0.0, 0.8333, 0.3691], ["C", 0.0, 0.3333, 0.3691], ["H", 0.1667, 0.6667, 0.3454], ["H", 0.3333, 0.0, 0.3454], ["H", 0.1667, 0.1667, 0.3454], ["H", 0.3333, 0.5, 0.3454], ["H", 0.5, 0.8333, 0.3454], ["H", 0.5, 0.3333, 0.3454], ["H", 0.6667, 0.6667, 0.3454], ["H", 0.8333, 0.0, 0.3454], ["H", 0.6667, 0.1667, 0.3454], ["H", 0.8333, 0.5, 0.3454], ["H", 0.0, 0.8333, 0.3454], ["H", 0.0, 0.3333, 0.3454], ["Si", 0.0037, 0.5033, 0.999], ["Si", 0.1697, 0.8386, 0.0007], ["Si", 0.0038, 0.0056, 0.9987], ["Si", 0.1658, 0.332, 0.0002], ["Si", 0.3348, 0.6698, 0.0002], ["Si", 0.3353, 0.1704, 0.9992], ["Si", 0.4965, 0.5006, 0.9996], ["Si", 0.6679, 0.84, 0.9988], ["Si", 0.5035, 0.0062, 0.0024], ["Si", 0.6678, 0.341, 0.9988], ["Si", 0.8359, 0.6733, 0.9986], ["Si", 0.8354, 0.1761, 0.9995], ["C", 0.1682, 0.6701, 0.0135], ["C", 0.3346, 0.0038, 0.0144], ["C", 0.1684, 0.1687, 0.0142], ["C", 0.3317, 0.502, 0.0137], ["C", 0.5014, 0.8358, 0.0142], ["C", 0.5012, 0.337, 0.0135], ["C", 0.6671, 0.6706, 0.0125], ["C", 0.835, 0.0059, 0.0124], ["C", 0.6691, 0.1741, 0.0141], ["C", 0.8372, 0.5062, 0.0127], ["C", 0.0017, 0.8373, 0.0132], ["C", 0.0021, 0.3376, 0.0139], ["Si", 0.1666, 0.6669, 0.0555], ["Si", 0.3332, 0.0008, 0.0559], ["Si", 0.1669, 0.1669, 0.0555], ["Si", 0.3329, 0.5002, 0.0555], ["Si", 0.5004, 0.8332, 0.0558], ["Si", 0.5002, 0.3338, 0.0553], ["Si", 0.6669, 0.6674, 0.055], ["Si", 0.8337, 0.0012, 0.0549], ["Si", 0.6674, 0.1684, 0.0557], ["Si", 0.8341, 0.5012, 0.055], ["Si", 0.0002, 0.8339, 0.0553], ["Si", 0.0002, 0.3339, 0.0555], ["C", 0.1667, 0.5, 0.0694], ["C", 0.3333, 0.8333, 0.0694], ["C", 0.1667, 1.0, 0.0694], ["C", 0.3333, 0.3333, 0.0694], ["C", 0.5, 0.6667, 0.0694], ["C", 0.5, 0.1667, 0.0694], ["C", 0.6667, 0.5, 0.0694], ["C", 0.8333, 0.8333, 0.0694], ["C", 0.6667, 1.0, 0.0694], ["C", 0.8333, 0.3333, 0.0694], ["C", 0.0, 0.6667, 0.0694], ["C", 0.0, 0.1667, 0.0694], ["Si", 0.1667, 0.5, 0.1113], ["Si", 0.3333, 0.8333, 0.1113], ["Si", 0.1667, 1.0, 0.1113], ["Si", 0.3333, 0.3333, 0.1113], ["Si", 0.5, 0.6667, 0.1113], ["Si", 0.5, 0.1667, 0.1113], ["Si", 0.6667, 0.5, 0.1113], ["Si", 0.8333, 0.8333, 0.1113], ["Si", 0.6667, 1.0, 0.1113], ["Si", 0.8333, 0.3333, 0.1113], ["Si", 0.0, 0.6667, 0.1113], ["Si", 0.0, 0.1667, 0.1113], ["C", 0.1667, 0.6667, 0.1252], ["C", 0.3333, 0.0, 0.1252], ["C", 0.1667, 0.1667, 0.1252], ["C", 0.3333, 0.5, 0.1252], ["C", 0.5, 0.8333, 0.1252], ["C", 0.5, 0.3333, 0.1252], ["C", 0.6667, 0.6667, 0.1252], ["C", 0.8333, 0.0, 0.1252], ["C", 0.6667, 0.1667, 0.1252], ["C", 0.8333, 0.5, 0.1252], ["C", 0.0, 0.8333, 0.1252], ["C", 0.0, 0.3333, 0.1252], ["Si", 0.1667, 0.6667, 0.1669], ["Si", 0.3333, 0.0, 0.1669], ["Si", 0.1667, 0.1667, 0.1669], ["Si", 0.3333, 0.5, 0.1669], ["Si", 0.5, 0.8333, 0.1669], ["Si", 0.5, 0.3333, 0.1669], ["Si", 0.6667, 0.6667, 0.1669], ["Si", 0.8333, 0.0, 0.1669], ["Si", 0.6667, 0.1667, 0.1669], ["Si", 0.8333, 0.5, 0.1669], ["Si", 0.0, 0.8333, 0.1669], ["Si", 0.0, 0.3333, 0.1669], ["C", 1.0, 0.5, 0.1807], ["C", 0.1667, 0.8333, 0.1807], ["C", 0.0, 0.0, 0.1807], ["C", 0.1667, 0.3333, 0.1807], ["C", 0.3333, 0.6667, 0.1807], ["C", 0.3333, 0.1667, 0.1807], ["C", 0.5, 0.5, 0.1807], ["C", 0.6667, 0.8333, 0.1807], ["C", 0.5, 1.0, 0.1807], ["C", 0.6667, 0.3333, 0.1807], ["C", 0.8333, 0.6667, 0.1807], ["C", 0.8333, 0.1667, 0.1807], ["Si", 1.0, 0.5, 0.2226], ["Si", 0.1667, 0.8333, 0.2226], ["Si", 0.0, 0.0, 0.2226], ["Si", 0.1667, 0.3333, 0.2226], ["Si", 0.3333, 0.6667, 0.2226], ["Si", 0.3333, 0.1667, 0.2226], ["Si", 0.5, 0.5, 0.2226], ["Si", 0.6667, 0.8333, 0.2226], ["Si", 0.5, 1.0, 0.2226], ["Si", 0.6667, 0.3333, 0.2226], ["Si", 0.8333, 0.6667, 0.2226], ["Si", 0.8333, 0.1667, 0.2226], ["C", 0.1667, 0.6667, 0.2365], ["C", 0.3333, 0.0, 0.2365], ["C", 0.1667, 0.1667, 0.2365], ["C", 0.3333, 0.5, 0.2365], ["C", 0.5, 0.8333, 0.2365], ["C", 0.5, 0.3333, 0.2365], ["C", 0.6667, 0.6667, 0.2365], ["C", 0.8333, 0.0, 0.2365], ["C", 0.6667, 0.1667, 0.2365], ["C", 0.8333, 0.5, 0.2365], ["C", 0.0, 0.8333, 0.2365], ["C", 0.0, 0.3333, 0.2365], ["H", 0.1667, 0.6667, 0.2601], ["H", 0.3333, 0.0, 0.2601], ["H", 0.1667, 0.1667, 0.2601], ["H", 0.3333, 0.5, 0.2601], ["H", 0.5, 0.8333, 0.2601], ["H", 0.5, 0.3333, 0.2601], ["H", 0.6667, 0.6667, 0.2601], ["H", 0.8333, 0.0, 0.2601], ["H", 0.6667, 0.1667, 0.2601], ["H", 0.8333, 0.5, 0.2601], ["H", 0.0, 0.8333, 0.2601], ["H", 0.0, 0.3333, 0.2601], ["Tb", 0.6787, 0.0305, 0.9326], ["Tb", 0.054, 0.8732, 0.788], ["O", 0.6867, 0.342, 0.6425], ["O", 0.1082, 0.1714, 0.7066], ["Ga", 0.1871, 0.1697, 0.9425], ["O", 0.4969, 0.4987, 0.6417], ["O", 0.8577, 0.1561, 0.8254], ["O", 0.3715, 0.7437, 0.845], ["Ga", 0.3403, 0.7834, 0.8862], ["Ga", 0.0439, 0.648, 0.6671], ["Ga", 0.2098, 0.7648, 0.8337], ["O", 0.6068, 0.5635, 0.8932], ["Tb", 0.747, 0.1725, 0.7852], ["Ga", 0.1152, 0.0303, 0.7277], ["Ga", 0.4985, 0.6147, 0.8692], ["O", 0.0172, 0.0101, 0.9629], ["O", 0.7167, 0.193, 0.6959], ["O", 0.8639, 0.5419, 0.9133], ["Tb", 0.6298, 0.973, 0.6782], ["O", 0.8693, 0.1536, 0.7521], ["O", 0.4938, 0.2645, 0.6968], ["O", 0.3316, 0.6767, 0.9632], ["O", 0.5799, 0.9205, 0.7923], ["O", 0.4239, 0.221, 0.8711], ["Ga", 0.0094, 0.1638, 0.668], ["O", 0.9063, 0.8242, 0.8799], ["O", 0.0179, 0.3889, 0.8971], ["O", 0.0484, 0.5963, 0.8486], ["O", 0.7197, 0.2398, 0.9117], ["O", 0.5035, 0.0014, 0.9664], ["O", 0.8387, 0.6897, 0.9618], ["O", 0.1185, 0.4359, 0.7408], ["Ga", 0.2885, 0.283, 0.8741], ["O", 0.9427, 0.8877, 0.7458], ["O", 0.4539, 0.9788, 0.7057], ["O", 0.8956, 0.4175, 0.7947], ["O", 0.4954, 0.0011, 0.6428], ["O", 0.485, 0.5017, 0.9638], ["O", 0.3779, 0.4472, 0.8482], ["Ga", 0.2757, 0.8398, 0.7197], ["O", 0.3328, 0.6531, 0.6413], ["Tb", 0.1333, 0.5152, 0.7846], ["Ga", 0.0008, 0.2545, 0.7249], ["Ga", 0.0049, 0.5487, 0.888], ["O", 0.9607, 0.9609, 0.8181], ["O", 0.8309, 0.1959, 0.9634], ["O", 0.7689, 0.3903, 0.8556], ["Tb", 0.8272, 0.216, 0.8696], ["O", 0.1662, 0.695, 0.9097], ["O", 0.8403, 0.9813, 0.6894], ["Tb", 0.6341, 0.3749, 0.8924], ["Tb", 0.0198, 0.7939, 0.9276], ["O", 0.398, 0.6456, 0.8989], ["O", 0.2616, 0.8935, 0.8647], ["Ga", 0.985, 0.0204, 0.8884], ["O", 0.3118, 0.7259, 0.7456], ["O", 0.0091, 0.4968, 0.9622], ["O", 0.4523, 0.9193, 0.9135], ["Ga", 0.2489, 0.569, 0.7155], ["Tb", 0.6412, 0.6558, 0.9377], ["Ga", 0.5696, 0.1788, 0.7198], ["Ga", 0.8351, 0.3743, 0.9421], ["O", 0.0989, 0.1677, 0.8607], ["O", 0.3292, 0.0412, 0.8124], ["O", 0.1542, 0.8208, 0.6437], ["O", 0.366, 0.5218, 0.6967], ["O", 0.1761, 0.9273, 0.705], ["O", 0.832, 0.6776, 0.6414], ["Ga", 0.4095, 0.0684, 0.8494], ["O", 0.6647, 0.8465, 0.962], ["O", 0.0029, 0.4949, 0.6407], ["O", 0.181, 0.8404, 0.9636], ["O", 0.2247, 0.0595, 0.761], ["O", 0.2649, 0.3222, 0.9121], ["O", 0.9935, 0.0038, 0.6428], ["Ga", 0.7825, 0.8452, 0.7237], ["O", 0.1243, 0.0256, 0.9126], ["O", 0.4632, 0.3554, 0.7905], ["O", 0.3267, 0.1842, 0.6394], ["Ga", 0.8304, 0.7986, 0.8424], ["O", 0.8587, 0.6791, 0.817], ["Ga", 0.5583, 0.8854, 0.8319], ["O", 0.671, 0.8384, 0.6418], ["Ga", 0.331, 0.4955, 0.6581], ["O", 0.1622, 0.3203, 0.964], ["O", 0.1687, 0.3263, 0.6417], ["O", 0.8718, 0.5142, 0.6861], ["Ga", 0.4904, 0.7695, 0.7656], ["O", 0.1481, 0.7317, 0.7959], ["Ga", 0.3633, 0.4315, 0.8062], ["Tb", 0.6504, 0.4814, 0.6765], ["O", 0.5808, 0.0553, 0.8496], ["O", 0.9992, 0.3171, 0.6867], ["Ga", 0.4008, 0.1703, 0.7808], ["O", 0.8286, 0.0422, 0.897], ["O", 0.1581, 0.3257, 0.8032], ["O", 0.3343, 0.1708, 0.9635], ["O", 0.8358, 0.166, 0.6429], ["Ga", 0.8718, 0.5166, 0.8252], ["Ga", 0.8476, 0.3381, 0.669], ["Ga", 0.346, 0.8476, 0.9476], ["O", 0.6777, 0.3573, 0.9628], ["Ga", 0.0286, 0.1582, 0.8222], ["O", 0.5578, 0.1731, 0.7601], ["Ga", 0.8243, 0.8312, 0.6619], ["Tb", 0.3451, 0.0532, 0.67], ["O", 0.3843, 0.5989, 0.7878], ["Tb", 0.2061, 0.4844, 0.9288], ["O", 0.6089, 0.8244, 0.7331], ["O", 0.6399, 0.7723, 0.8458], ["O", 0.7506, 0.7075, 0.6947], ["O", 0.1886, 0.6799, 0.6943]]}, "structure_after_r2scan": {"lattice_angstrom": [[9.228, 5.328, 0.0], [-9.228, 5.328, 0.0], [0.0, 0.0, 45.254]], "sites_fractional": [["Si", 0.0003, 0.4964, 0.6046], ["Si", 0.1625, 0.8271, 0.607], ["Si", 0.9995, 0.9991, 0.6054], ["Si", 0.1646, 0.3284, 0.6046], ["Si", 0.3329, 0.6632, 0.6058], ["Si", 0.3318, 0.1685, 0.605], ["Si", 0.5007, 0.497, 0.605], ["Si", 0.6648, 0.8307, 0.6052], ["Si", 0.4979, 0.9981, 0.6062], ["Si", 0.6694, 0.3318, 0.6064], ["Si", 0.8326, 0.6655, 0.6052], ["Si", 0.831, 0.163, 0.606], ["C", 0.1666, 0.6647, 0.592], ["C", 0.3299, 0.9969, 0.5929], ["C", 0.1637, 0.1637, 0.591], ["C", 0.3324, 0.4961, 0.5916], ["C", 0.4988, 0.8319, 0.5922], ["C", 0.5026, 0.3322, 0.5917], ["C", 0.6657, 0.6649, 0.5916], ["C", 0.8324, 0.9979, 0.5919], ["C", 0.6657, 0.1641, 0.5922], ["C", 0.8341, 0.4994, 0.5918], ["C", 0.9997, 0.8325, 0.5923], ["C", 0.998, 0.3291, 0.5917], ["Si", 0.1667, 0.6667, 0.5501], ["Si", 0.3324, 0.9989, 0.5505], ["Si", 0.1657, 0.1659, 0.5496], ["Si", 0.3331, 0.4991, 0.5499], ["Si", 0.4998, 0.8332, 0.5502], ["Si", 0.5009, 0.3332, 0.5501], ["Si", 0.6664, 0.6662, 0.5499], ["Si", 0.8332, 0.9998, 0.55], ["Si", 0.6664, 0.1662, 0.5503], ["Si", 0.8331, 0.4999, 0.55], ["Si", 0.0003, 0.8334, 0.5502], ["Si", 0.9994, 0.3322, 0.5499], ["C", 0.1667, 0.5, 0.5361], ["C", 0.3333, 0.8333, 0.5361], ["C", 0.1667, 1.0, 0.5361], ["C", 0.3333, 0.3333, 0.5361], ["C", 0.5, 0.6667, 0.5361], ["C", 0.5, 0.1667, 0.5361], ["C", 0.6667, 0.5, 0.5361], ["C", 0.8333, 0.8333, 0.5361], ["C", 0.6667, 1.0, 0.5361], ["C", 0.8333, 0.3333, 0.5361], ["C", 0.0, 0.6667, 0.5361], ["C", 0.0, 0.1667, 0.5361], ["Si", 0.1667, 0.5, 0.4943], ["Si", 0.3333, 0.8333, 0.4943], ["Si", 0.1667, 1.0, 0.4943], ["Si", 0.3333, 0.3333, 0.4943], ["Si", 0.5, 0.6667, 0.4943], ["Si", 0.5, 0.1667, 0.4943], ["Si", 0.6667, 0.5, 0.4943], ["Si", 0.8333, 0.8333, 0.4943], ["Si", 0.6667, 1.0, 0.4943], ["Si", 0.8333, 0.3333, 0.4943], ["Si", 0.0, 0.6667, 0.4943], ["Si", 0.0, 0.1667, 0.4943], ["C", 0.1667, 0.6667, 0.4804], ["C", 0.3333, 0.0, 0.4804], ["C", 0.1667, 0.1667, 0.4804], ["C", 0.3333, 0.5, 0.4804], ["C", 0.5, 0.8333, 0.4804], ["C", 0.5, 0.3333, 0.4804], ["C", 0.6667, 0.6667, 0.4804], ["C", 0.8333, 0.0, 0.4804], ["C", 0.6667, 0.1667, 0.4804], ["C", 0.8333, 0.5, 0.4804], ["C", 0.0, 0.8333, 0.4804], ["C", 0.0, 0.3333, 0.4804], ["Si", 0.1667, 0.6667, 0.4386], ["Si", 0.3333, 0.0, 0.4386], ["Si", 0.1667, 0.1667, 0.4386], ["Si", 0.3333, 0.5, 0.4386], ["Si", 0.5, 0.8333, 0.4386], ["Si", 0.5, 0.3333, 0.4386], ["Si", 0.6667, 0.6667, 0.4386], ["Si", 0.8333, 0.0, 0.4386], ["Si", 0.6667, 0.1667, 0.4386], ["Si", 0.8333, 0.5, 0.4386], ["Si", 0.0, 0.8333, 0.4386], ["Si", 0.0, 0.3333, 0.4386], ["C", 1.0, 0.5, 0.4249], ["C", 0.1667, 0.8333, 0.4249], ["C", 0.0, 0.0, 0.4249], ["C", 0.1667, 0.3333, 0.4249], ["C", 0.3333, 0.6667, 0.4249], ["C", 0.3333, 0.1667, 0.4249], ["C", 0.5, 0.5, 0.4249], ["C", 0.6667, 0.8333, 0.4249], ["C", 0.5, 1.0, 0.4249], ["C", 0.6667, 0.3333, 0.4249], ["C", 0.8333, 0.6667, 0.4249], ["C", 0.8333, 0.1667, 0.4249], ["Si", 1.0, 0.5, 0.383], ["Si", 0.1667, 0.8333, 0.383], ["Si", 0.0, 0.0, 0.383], ["Si", 0.1667, 0.3333, 0.383], ["Si", 0.3333, 0.6667, 0.383], ["Si", 0.3333, 0.1667, 0.383], ["Si", 0.5, 0.5, 0.383], ["Si", 0.6667, 0.8333, 0.383], ["Si", 0.5, 1.0, 0.383], ["Si", 0.6667, 0.3333, 0.383], ["Si", 0.8333, 0.6667, 0.383], ["Si", 0.8333, 0.1667, 0.383], ["C", 0.1667, 0.6667, 0.3691], ["C", 0.3333, 0.0, 0.3691], ["C", 0.1667, 0.1667, 0.3691], ["C", 0.3333, 0.5, 0.3691], ["C", 0.5, 0.8333, 0.3691], ["C", 0.5, 0.3333, 0.3691], ["C", 0.6667, 0.6667, 0.3691], ["C", 0.8333, 0.0, 0.3691], ["C", 0.6667, 0.1667, 0.3691], ["C", 0.8333, 0.5, 0.3691], ["C", 0.0, 0.8333, 0.3691], ["C", 0.0, 0.3333, 0.3691], ["H", 0.1667, 0.6667, 0.3454], ["H", 0.3333, 0.0, 0.3454], ["H", 0.1667, 0.1667, 0.3454], ["H", 0.3333, 0.5, 0.3454], ["H", 0.5, 0.8333, 0.3454], ["H", 0.5, 0.3333, 0.3454], ["H", 0.6667, 0.6667, 0.3454], ["H", 0.8333, 0.0, 0.3454], ["H", 0.6667, 0.1667, 0.3454], ["H", 0.8333, 0.5, 0.3454], ["H", 0.0, 0.8333, 0.3454], ["H", 0.0, 0.3333, 0.3454], ["Si", 0.0029, 0.5007, 0.9993], ["Si", 0.1686, 0.8362, 0.001], ["Si", 0.0024, 0.0033, 0.999], ["Si", 0.1646, 0.3293, 0.0006], ["Si", 0.3339, 0.6681, 0.0007], ["Si", 0.3341, 0.1675, 0.9996], ["Si", 0.4952, 0.4984, 0.9996], ["Si", 0.6667, 0.8368, 0.9994], ["Si", 0.5025, 0.0043, 0.0026], ["Si", 0.6667, 0.3382, 0.9988], ["Si", 0.834, 0.6703, 0.9986], ["Si", 0.8343, 0.1732, 0.0], ["C", 0.167, 0.668, 0.0137], ["C", 0.3339, 0.0017, 0.0146], ["C", 0.1674, 0.1664, 0.0145], ["C", 0.3307, 0.5001, 0.0137], ["C", 0.5007, 0.8342, 0.0144], ["C", 0.5003, 0.335, 0.0134], ["C", 0.666, 0.668, 0.0126], ["C", 0.8341, 0.0035, 0.0126], ["C", 0.6681, 0.1721, 0.0143], ["C", 0.836, 0.5039, 0.0126], ["C", 0.0004, 0.8349, 0.0131], ["C", 0.0013, 0.3353, 0.0141], ["Si", 0.1663, 0.6664, 0.0556], ["Si", 0.333, 0.0004, 0.0559], ["Si", 0.1667, 0.1663, 0.0556], ["Si", 0.3327, 0.4998, 0.0555], ["Si", 0.5002, 0.8329, 0.0559], ["Si", 0.5001, 0.3334, 0.0552], ["Si", 0.6666, 0.6667, 0.055], ["Si", 0.8335, 0.0007, 0.055], ["Si", 0.6671, 0.1681, 0.0557], ["Si", 0.8338, 0.5008, 0.0549], ["Si", 0.9999, 0.8334, 0.0553], ["Si", 0.0001, 0.3335, 0.0556], ["C", 0.1667, 0.5, 0.0694], ["C", 0.3333, 0.8333, 0.0694], ["C", 0.1667, 1.0, 0.0694], ["C", 0.3333, 0.3333, 0.0694], ["C", 0.5, 0.6667, 0.0694], ["C", 0.5, 0.1667, 0.0694], ["C", 0.6667, 0.5, 0.0694], ["C", 0.8333, 0.8333, 0.0694], ["C", 0.6667, 1.0, 0.0694], ["C", 0.8333, 0.3333, 0.0694], ["C", 0.0, 0.6667, 0.0694], ["C", 0.0, 0.1667, 0.0694], ["Si", 0.1667, 0.5, 0.1113], ["Si", 0.3333, 0.8333, 0.1113], ["Si", 0.1667, 1.0, 0.1113], ["Si", 0.3333, 0.3333, 0.1113], ["Si", 0.5, 0.6667, 0.1113], ["Si", 0.5, 0.1667, 0.1113], ["Si", 0.6667, 0.5, 0.1113], ["Si", 0.8333, 0.8333, 0.1113], ["Si", 0.6667, 1.0, 0.1113], ["Si", 0.8333, 0.3333, 0.1113], ["Si", 0.0, 0.6667, 0.1113], ["Si", 0.0, 0.1667, 0.1113], ["C", 0.1667, 0.6667, 0.1252], ["C", 0.3333, 0.0, 0.1252], ["C", 0.1667, 0.1667, 0.1252], ["C", 0.3333, 0.5, 0.1252], ["C", 0.5, 0.8333, 0.1252], ["C", 0.5, 0.3333, 0.1252], ["C", 0.6667, 0.6667, 0.1252], ["C", 0.8333, 0.0, 0.1252], ["C", 0.6667, 0.1667, 0.1252], ["C", 0.8333, 0.5, 0.1252], ["C", 0.0, 0.8333, 0.1252], ["C", 0.0, 0.3333, 0.1252], ["Si", 0.1667, 0.6667, 0.1669], ["Si", 0.3333, 0.0, 0.1669], ["Si", 0.1667, 0.1667, 0.1669], ["Si", 0.3333, 0.5, 0.1669], ["Si", 0.5, 0.8333, 0.1669], ["Si", 0.5, 0.3333, 0.1669], ["Si", 0.6667, 0.6667, 0.1669], ["Si", 0.8333, 0.0, 0.1669], ["Si", 0.6667, 0.1667, 0.1669], ["Si", 0.8333, 0.5, 0.1669], ["Si", 0.0, 0.8333, 0.1669], ["Si", 0.0, 0.3333, 0.1669], ["C", 1.0, 0.5, 0.1807], ["C", 0.1667, 0.8333, 0.1807], ["C", 0.0, 0.0, 0.1807], ["C", 0.1667, 0.3333, 0.1807], ["C", 0.3333, 0.6667, 0.1807], ["C", 0.3333, 0.1667, 0.1807], ["C", 0.5, 0.5, 0.1807], ["C", 0.6667, 0.8333, 0.1807], ["C", 0.5, 1.0, 0.1807], ["C", 0.6667, 0.3333, 0.1807], ["C", 0.8333, 0.6667, 0.1807], ["C", 0.8333, 0.1667, 0.1807], ["Si", 1.0, 0.5, 0.2226], ["Si", 0.1667, 0.8333, 0.2226], ["Si", 0.0, 0.0, 0.2226], ["Si", 0.1667, 0.3333, 0.2226], ["Si", 0.3333, 0.6667, 0.2226], ["Si", 0.3333, 0.1667, 0.2226], ["Si", 0.5, 0.5, 0.2226], ["Si", 0.6667, 0.8333, 0.2226], ["Si", 0.5, 1.0, 0.2226], ["Si", 0.6667, 0.3333, 0.2226], ["Si", 0.8333, 0.6667, 0.2226], ["Si", 0.8333, 0.1667, 0.2226], ["C", 0.1667, 0.6667, 0.2365], ["C", 0.3333, 0.0, 0.2365], ["C", 0.1667, 0.1667, 0.2365], ["C", 0.3333, 0.5, 0.2365], ["C", 0.5, 0.8333, 0.2365], ["C", 0.5, 0.3333, 0.2365], ["C", 0.6667, 0.6667, 0.2365], ["C", 0.8333, 0.0, 0.2365], ["C", 0.6667, 0.1667, 0.2365], ["C", 0.8333, 0.5, 0.2365], ["C", 0.0, 0.8333, 0.2365], ["C", 0.0, 0.3333, 0.2365], ["H", 0.1667, 0.6667, 0.2601], ["H", 0.3333, 0.0, 0.2601], ["H", 0.1667, 0.1667, 0.2601], ["H", 0.3333, 0.5, 0.2601], ["H", 0.5, 0.8333, 0.2601], ["H", 0.5, 0.3333, 0.2601], ["H", 0.6667, 0.6667, 0.2601], ["H", 0.8333, 0.0, 0.2601], ["H", 0.6667, 0.1667, 0.2601], ["H", 0.8333, 0.5, 0.2601], ["H", 0.0, 0.8333, 0.2601], ["H", 0.0, 0.3333, 0.2601], ["Tb", 0.6775, 0.022, 0.9334], ["Tb", 0.0586, 0.861, 0.7885], ["O", 0.6843, 0.3367, 0.6425], ["O", 0.1066, 0.1566, 0.706], ["Ga", 0.1833, 0.1608, 0.943], ["O", 0.4978, 0.4959, 0.6417], ["O", 0.8482, 0.1307, 0.8256], ["O", 0.3722, 0.7279, 0.8469], ["Ga", 0.3442, 0.7756, 0.8872], ["Ga", 0.0417, 0.6403, 0.6671], ["Ga", 0.2081, 0.7434, 0.8346], ["O", 0.6076, 0.5499, 0.8924], ["Tb", 0.7404, 0.1523, 0.7852], ["Ga", 0.1127, 0.016, 0.7278], ["Ga", 0.4982, 0.6031, 0.8695], ["O", 0.0139, 0.0065, 0.963], ["O", 0.7174, 0.1899, 0.6967], ["O", 0.8658, 0.5308, 0.9132], ["Tb", 0.6344, 0.9728, 0.6768], ["O", 0.8681, 0.1349, 0.7525], ["O", 0.4864, 0.2501, 0.6974], ["O", 0.3316, 0.6757, 0.9637], ["O", 0.5699, 0.9033, 0.7934], ["O", 0.4162, 0.2055, 0.8707], ["Ga", 0.0174, 0.1611, 0.6673], ["O", 0.9034, 0.8102, 0.8808], ["O", 0.0247, 0.3794, 0.8974], ["O", 0.0453, 0.5757, 0.8491], ["O", 0.7254, 0.2321, 0.912], ["O", 0.5028, 0.9997, 0.9666], ["O", 0.834, 0.6839, 0.9617], ["O", 0.1151, 0.4161, 0.7409], ["Ga", 0.2826, 0.2692, 0.8748], ["O", 0.9423, 0.8734, 0.7462], ["O", 0.456, 0.966, 0.7059], ["O", 0.8897, 0.3971, 0.7954], ["O", 0.495, 0.9981, 0.6426], ["O", 0.4827, 0.4986, 0.9637], ["O", 0.3705, 0.4351, 0.8494], ["Ga", 0.2784, 0.8236, 0.7193], ["O", 0.3343, 0.651, 0.6415], ["Tb", 0.1273, 0.4958, 0.7847], ["Ga", 0.9958, 0.2357, 0.7247], ["Ga", 0.0081, 0.5373, 0.8889], ["O", 0.9631, 0.9445, 0.8193], ["O", 0.8295, 0.191, 0.9639], ["O", 0.7625, 0.3714, 0.8557], ["Tb", 0.8349, 0.2074, 0.8702], ["O", 0.1695, 0.683, 0.9101], ["O", 0.8361, 0.9686, 0.6907], ["Tb", 0.629, 0.3577, 0.8927], ["Tb", 0.0163, 0.7818, 0.9281], ["O", 0.4154, 0.6468, 0.9011], ["O", 0.257, 0.8762, 0.8645], ["Ga", 0.981, 0.0061, 0.8889], ["O", 0.3083, 0.7072, 0.7456], ["O", 0.009, 0.4931, 0.9625], ["O", 0.449, 0.9162, 0.9139], ["Ga", 0.2419, 0.5497, 0.7154], ["Tb", 0.6362, 0.6517, 0.9366], ["Ga", 0.5649, 0.1665, 0.7201], ["Ga", 0.8347, 0.3661, 0.943], ["O", 0.0906, 0.158, 0.8617], ["O", 0.3219, 0.0255, 0.8122], ["O", 0.1528, 0.8152, 0.6441], ["O", 0.3631, 0.5088, 0.6964], ["O", 0.1771, 0.9122, 0.7063], ["O", 0.8322, 0.6728, 0.6416], ["Ga", 0.4028, 0.0526, 0.8493], ["O", 0.6632, 0.841, 0.9626], ["O", 0.0023, 0.4883, 0.6408], ["O", 0.1792, 0.836, 0.9638], ["O", 0.2206, 0.0544, 0.7615], ["O", 0.2664, 0.3134, 0.9127], ["O", 0.9923, 0.9998, 0.643], ["Ga", 0.78, 0.8319, 0.7243], ["O", 0.1228, 0.0159, 0.9128], ["O", 0.4601, 0.3398, 0.7931], ["O", 0.325, 0.18, 0.6401], ["Ga", 0.8294, 0.782, 0.843], ["O", 0.8591, 0.6625, 0.8182], ["Ga", 0.5585, 0.8736, 0.8331], ["O", 0.6714, 0.8337, 0.6417], ["Ga", 0.3322, 0.4925, 0.6576], ["O", 0.1602, 0.3144, 0.9644], ["O", 0.1683, 0.3235, 0.6417], ["O", 0.87, 0.5064, 0.6862], ["Ga", 0.4837, 0.7491, 0.7672], ["O", 0.1477, 0.7139, 0.7968], ["Ga", 0.3573, 0.415, 0.8076], ["Tb", 0.6434, 0.4693, 0.6769], ["O", 0.5749, 0.0402, 0.8507], ["O", 0.9972, 0.3055, 0.687], ["Ga", 0.3968, 0.1574, 0.7811], ["O", 0.8236, 0.026, 0.8973], ["O", 0.1525, 0.308, 0.804], ["O", 0.3303, 0.1627, 0.9639], ["O", 0.8326, 0.1614, 0.643], ["Ga", 0.8678, 0.4978, 0.8258], ["Ga", 0.8475, 0.3318, 0.6689], ["Ga", 0.3457, 0.8465, 0.9482], ["O", 0.6762, 0.3513, 0.9627], ["Ga", 0.0224, 0.1396, 0.8225], ["O", 0.553, 0.1596, 0.7604], ["Ga", 0.8209, 0.8226, 0.6624], ["Tb", 0.3403, 0.041, 0.6697], ["O", 0.3771, 0.5807, 0.7894], ["Tb", 0.2126, 0.4806, 0.93], ["O", 0.6065, 0.8007, 0.7363], ["O", 0.641, 0.7605, 0.8461], ["O", 0.7461, 0.6959, 0.6949], ["O", 0.1836, 0.6633, 0.6944]]}, "definitions": "The barrier for holes is the channel's valence edge less the insulator's, and that for electrons is the insulator's conduction edge less the channel's. By our own rule, the glass's valence edge passes over one filled level for every 20 anions, which in oxides usually puts it 0.2 to 0.7 eV under the highest, and with nitrogen can put it further. Its conduction edge passes over up to as many empty levels that are spread over fewer than ten atoms.", "run_times": ["r²SCAN and HSE06 on the channel's crystal in our DFT code (8 atoms): 8 s on 16 vCPUs (Intel Xeon).", "melt, quench and vibrations of the glass with PET-MAD, 6 runs (115 atoms): 1,170 to 2,497 s each on 4 vCPUs (AMD EPYC, Intel Xeon).", "r²SCAN relaxation of the glass in our DFT code, 6 runs (115 atoms): 179 to 767 s each on 16 vCPUs (Intel Xeon).", "levels of the glass in our DFT code, once with HSE06 and twice with dielectric-dependent PBE0, 6 runs (115 atoms): 615 to 2,242 s each on 16 vCPUs (Intel Xeon).", "melt and quench of the insulator on the channel with PET-MAD, 10 runs (280 atoms): 1,416 to 3,960 s each on 16 vCPUs (AMD EPYC).", "r²SCAN relaxation of the stack in our DFT code, 10 runs (376 atoms): 241 to 422 s each on 16 vCPUs (Intel Xeon)."]}